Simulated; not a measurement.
{"formula": "La2ZrS5", "space_group": "Pnma", "property": "relaxed structure and ground state", "method": {"name": "PBE", "program": "VASP 6.6.1", "in_general": "The crystal is relaxed with density functional theory in VASP, a plane-wave PAW code, using PBE, a GGA functional, with spin. DFT starts from a learned potential's guess (PET-MAD or PET-OMat) where that lies near the starting structure, and from the starting structure too where the guess goes far. A few collinear magnetic orders are tried wherever a moment survives, and the relaxation keeps the starting symmetry unless such an order lowers it. All this is at 0 K, for perfectly ordered crystals, without zero-point energy, spin–orbit coupling, a Hubbard U or long-range dispersion forces. VASP gives the energies, forces and stresses, and our own optimiser moves the atoms and the cell, with the stress corrected for the finite cutoff."}, "structure": {"cell": {"a": 11.587, "b": 8.224, "c": 7.444}, "sites": [["La", "8d", 0.1728, 0.001, 0.0526], ["Zr", "4c", 0.0097, 0.25, 0.5738], ["S", "4c", 0.0046, 0.25, 0.942], ["S", "4c", 0.19, 0.25, 0.3567], ["S", "4c", 0.293, 0.25, 0.8362], ["S", "8d", 0.0764, 0.5341, 0.6742]], "relaxed_in": "PBE", "starting_structure": "a measured one from the Crystallography Open Database", "before_relaxation": {"space_group": "Pnma", "cell": {"a": 11.478, "b": 8.201, "c": 7.38}, "sites": [["La", "8d", 0.1712, 0.0018, 0.0584], ["Zr", "4c", 0.01, 0.25, 0.5709], ["S", "4c", 0.0044, 0.25, 0.9423], ["S", "4c", 0.1931, 0.25, 0.3594], ["S", "4c", 0.2915, 0.25, 0.84], ["S", "8d", 0.0736, 0.5347, 0.6777]]}}, "values": {"volume_Å3_per_atom": 22.17, "density_g_per_cm3": 4.96, "formation_energy_eV_per_atom": -2.001, "band_gap_eV": 1.1, "least_direct_gap_eV": 1.1, "magnetic_order": "none"}, "measured": ["Measured at 100 K: a = 11.478 Å, b = 8.201 Å and c = 7.380 Å (Raw and Ibers, Acta Crystallographica E, 2011; COD 2232987). The relaxed volume is 2.1% larger. In the measured cell, the relaxed fractional coordinates put every atom within 0.05 Å of its measured place."], "notes_on_the_results": {"notes": ["Relaxed La₂ZrS₅: space group Pnma, 32 atoms in the primitive cell, 22.17 Å³ per atom, 4.96 g/cm³", "Neighbours: La has 9 S (8 at 2.91 to 3.06 and 1 at 3.54 Å). Zr has 7 S at 2.57 to 2.75 Å. S1 has 1 Zr at 2.74 Å and 4 La (2 at 2.91 and 2 at 2.95 Å). S2 has 1 Zr at 2.64 Å and 4 La (2 at 2.99 and 2 at 3.06 Å). S3 has 1 Zr at 2.60 Å and 4 La (2 at 2.95 and 2 at 2.98 Å). S4 has 2 Zr at 2.57 and 2.75 Å (106° apart) and 3 La (1 at 3.04, 1 at 3.06 and 1 at 3.54 Å).", "Formation energy: −2.001 eV per atom, from double hcp La (space group P6_3/mmc), hcp Zr (space group P6_3/mmc) and orthorhombic S₈ (space group Fddd).", "Magnetism: no moments survive from a start with parallel spins.", "Band gap (PBE): 1.10 eV, direct, at Γ."]}, "run_times": {"this_calculation": ["The learned potential PET-MAD, first guess at the structure, which DFT may not use (32 atoms): 15 s on 4 vCPUs (AMD EPYC).", "VASP, PBE single point, 2 runs (32 atoms): 3.6 min (8 k-points, spin-polarised, light settings) and 4.8 min (36 k-points) on 32 vCPUs.", "The learned potential PET-OMat, finite-difference Hessian to precondition DFT's relaxation (32 atoms): 14 s on 4 vCPUs (AMD EPYC).", "VASP, PBE relaxation (32 atoms, 8 k-points, 2 steps): 4.1 min on 32 vCPUs (AMD EPYC).", "VASP, PBE single point with band energies (32 atoms, 18 k-points, bands at 65 k-points): 18 min on 32 vCPUs (AMD EPYC).", "Together these used 17 vCPU-hours."]}}